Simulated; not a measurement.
{"formula": "YbB12", "space_group": "Fm-3m", "property": "optical response and colour of a metal", "method": {"name": "r²SCAN", "program": "dft", "known_error": "In our tests on 21 metals, its reflectance near 633 nm missed the measured one by 4 percentage points in the median, but by 19 to 28 in copper, TiN and AuAl₂, and in an earlier test by 38 in VN."}, "notes": ["The spectrum is that of independent particles, without local fields or spin–orbit coupling. The free electrons' damping isn't calculated, but taken as 0.1 eV. The transitions between bands are smeared by 0.1 eV, and their lifetimes, which would smooth peaks and dips, are left out.", "A reflectance is a flat surface's at normal incidence, and the colour is that of its mirror reflection in daylight. They and ε are means over polarisations. The film is free-standing and has that mean ε, and the sunlight is AM1.5G. The sphere is far smaller than the wavelength, and a value for a range is a mean over photon energy. The dip is the lowest clear local minimum from 390 to 750 nm, and its place is only rough.", "The lowest plasmon is taken as the first energy at which ε₁ rises through zero with an ε₂ under 2, or under 5 if that zero is sharp.", "The remaining notes are on the crystal's structure and ground state.", "r²SCAN binds trivalent Yb too weakly, by about 0.6 eV for each Yb atom beyond its usual error, and divalent YbCl₂ by 0.4, in our tests against measurement. It also puts Yb's filled 4f levels too high, which narrows the gap of a compound of divalent Yb or closes it."], "caution": "Some of these results are doubtful; see the notes after them.", "values": {"unscreened_plasma_energy_of_free_electrons_eV": 1.8, "lowest_plasmon_eV": null, "interband_onset_eV": null, "reflectance_percent": {"450 nm": 32, "550 nm": 34, "633 nm": 36, "650 nm": 36}, "permittivity_at_633_nm": {"ε1": 5.8, "ε2": 10}, "dip_in_reflectance": {"wavelength_nm": 460, "reflectance_percent": 32}, "interband_ε2": {"0.5 eV": 53, "0.75 eV": 30, "1 eV": 17, "1.25 eV": 11, "1.5 eV": 10, "2 eV": 9.8, "3 eV": 8.5, "5 eV": 6.0}, "colour_CIELAB": {"L*": 65, "a*": 1, "b*": 2, "C*": 3}, "sunlight_absorbed_by_an_opaque_piece_percent": 58, "daylight_through_a_10_nm_film_percent": 43, "absorption_of_a_small_sphere_in_water_um2_per_um3": {"400 to 700 nm": 13, "700 to 1350 nm": 8.8}, "mean_interband_ε2_from_800_to_2500_nm": 21}, "structure": {"cell": {"a": 7.464}, "sites": [["Yb", "4a", 0, 0, 0], ["B", "48i", 0.5, 0.1688, 0.1688]], "relaxed_in": "r²SCAN", "starting_structure": "a measured one from the Crystallography Open Database"}, "measured": ["The measured band gap is 0.015 eV, an indirect gap, at 8 K, from the onset of optical conductivity, on a single crystal, taken here to be of the form with space group Fm-3m (Okamura et al., arXiv:cond-mat/0503738, 2005).", "A measured gap includes the effects of vibrations and of spin–orbit coupling, which usually narrow it, and an optical one is lower again by the exciton's binding. Where the gap is indirect, a value that isn't said to be direct or indirect may be the lowest direct gap."], "ground_state": {"method": "r²SCAN", "program": "dft", "energy_above_hull_meV_per_atom": 33, "magnetic_order": "antiferromagnetic"}, "notes_on_the_results": {"notes": ["A gap has been measured in this crystal, though the bands that are used here have none. So it may really be no metal, and the results hold only for the calculated state.", "The mean ε₁ first rises through zero at 1.18 eV, but with an ε₂ of 13 that is too damped to count as a plasmon. The mean ε has no plasmon up to 21 eV.", "Up to 8 eV, the mean ε₂ of the transitions between bands has local peaks of 13 at 4.2 eV, 8.1 at 5.6 eV and 8.0 at 7.4 eV. It is already over 1 at 0.3 eV, the lowest energy that is looked at, so no onset is given.", "Between 0.5 and 5 eV, a small sphere of it in water absorbs with its most prominent peak at 4.80 eV, where its cross-section for each volume is 53 μm² per μm³ and ε is 0.73 + 7.0i for the polarisation that absorbs most. The sphere's plasmon needs ε₁ near −3.5 and a small ε₂.", "From 0.3 eV, the lowest energy that is looked at, to 0.38 eV, ε₁ is negative for one polarisation and positive for another. But to count as hyperbolic it has to be larger in size than ε₂ in both, and no such range is 0.05 eV wide. Within that stretch it comes nearest at 0.31 eV, where ε is −29 + 102i at 55° from c and 7.7 + 92i at 35° from b.", "These are the figures of the magnetic order that is given, and can change much with that order. The plasma energy and colour can be far off if the moments are false. Correlation, which makes the electrons of a narrow f band heavier, is left out, so the real plasma energies are probably lower. Its magnetic order, with its orbitals, has less symmetry than the structure, and so adds to any difference between polarisations. Domains, or warmth, would average that part out. r²SCAN misplaces the f levels of Yb, so the transitions from or to them are unreliable.", "The remaining notes are on the crystal's structure and ground state.", "DFT often gives a metal weak moments that the real one lacks, so this one's may not be real.", "Spin–orbit coupling takes the ground state's largest spin moment from 0.26 to 0.14 μB."]}, "run_times": {"this_property": ["r²SCAN single point with independent-particle optics (26 atoms, 512 k-points, 86 empty bands, spin-polarised): 16 min on 16 vCPUs (AMD EPYC)."]}}